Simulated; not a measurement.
{"material": "amorphous AlLaO₃ on GaN", "family": "amorphous insulators on GaN and silicon carbide", "design": {"channel": "GaN", "host": "Al", "guest": "La", "share": 0.5, "nitrogen": 0}, "what": "one periodic stack of amorphous AlLaO₃ and GaN(0001), with two interfaces", "formula": "Al22Ga120La22H18N120O75", "method": "Quenched from the melt with the learned potential PET-MAD, and partly relaxed in r²SCAN with the channel's inner planes held. The barriers use this stack's line-up, HSE06 edges for the channel, and dielectric-dependent PBE0 edges for the vibrating glass. The channel is two mirrored halves, whose backs are capped with hydrogen and face each other across a gap.", "check_against_measurements": {"summary": "Barriers for holes were compared with 18 photoemission values from three groups, mostly of simple oxides on GaN. A change of insulator within one group's values was 0.63 eV off, against 1.03 eV for predicting no change, but among the metal oxides alone it was hardly better than predicting no change. Barriers for electrons failed the same check (1.6 eV off, no better than no change), and oxynitrides, the interface's own dipole and the other properties are unchecked.", "properties": {"barrier for holes": {"bar": "missed, with an error in a change of 0.63 eV, where 0.5 was allowed and predicting no change gives 1.03", "least_change_taken_as_resolved": "0.65 eV"}}, "failed": {"barrier for electrons": "an error in a change of 1.63 eV, against a bar of 0.50 and 1.60 for predicting no change"}}, "known_limit": "Against 12 measured cases on GaN and SiC, ten of this method's conduction edges were within about 0.8 eV, as often high as low. MgO's was about 3 eV too low, and that of an oxide of Al and Ti 1.5 eV too high. So a change in the barrier for electrons between insulators was no better than predicting none.", "caveats": ["By our own rule, a cell is partly crystallised if its cations' strongest Bragg peak is over half a perfect crystal's. Glassy ones have 0.15 to 0.4 of it, and some lie between.", "The hybrid's gaps of these glasses can miss those of real films by about 2 eV either way. Silica's is 9.9 eV against a measured 8.9 (Afanas'ev and Stesmans, 2000), and MgO's barriers on GaN are 2.3 eV for holes and 0.1 for electrons, against a measured 1.2 and 2.8 (Supardan and colleagues, 2019)."], "against_photoemission": "This very pair wasn't compared. In the check's Al₂O₃ on GaN, the insulator's conduction edge over the channel's valence edge is 0.13 eV above the median of 3 series of measurements (whose values span 0.8 eV), and the barrier for holes is within 0.1 eV of the median of 2 series of measurements (whose values span 0.8 eV). In the check's Al₀.₆₄Ti₀.₃₆O₁.₆₈ on GaN, the insulator's conduction edge over the channel's valence edge is 1.55 eV above one group's measured value, and the barrier for holes is 0.66 eV above one group's measured value. In the check's La₂O₃ on GaN, the barrier for holes is 0.97 eV below one group's measured value. This design may miss by another amount.", "quench_ps": 13.8, "partly_crystallised": false, "strongest_bragg_peak_of_the_cations": 0.152, "barriers_ev": {"electrons": 2.226, "holes": 0.774}, "r2scan_gap_at_one_k_point_ev": 2.285, "largest_force_left_ev_angstrom": 0.059, "structure_from_learned_potential": {"lattice_angstrom": [[9.567, 5.524, 0.0], [-9.567, 5.524, 0.0], [0.0, 0.0, 46.254]], "sites_fractional": [["Ga", 0.0008, 0.501, 0.6068], ["Ga", 0.1577, 0.8288, 0.6059], ["Ga", 0.9932, 0.9968, 0.6061], ["Ga", 0.171, 0.3433, 0.6055], ["Ga", 0.333, 0.6712, 0.6014], ["Ga", 0.3308, 0.1654, 0.6059], ["Ga", 0.499, 0.5004, 0.6069], ["Ga", 0.661, 0.8312, 0.6081], ["Ga", 0.4908, 0.9956, 0.6066], ["Ga", 0.6641, 0.328, 0.6055], ["Ga", 0.8298, 0.6625, 0.6036], ["Ga", 0.839, 0.17, 0.6079], ["N", 0.1604, 0.667, 0.5914], ["N", 0.3261, 0.9962, 0.5925], ["N", 0.1628, 0.168, 0.5942], ["N", 0.3386, 0.5047, 0.5909], ["N", 0.5021, 0.8387, 0.5914], ["N", 0.4974, 0.3315, 0.5925], ["N", 0.6646, 0.6675, 0.5928], ["N", 0.8279, 0.9994, 0.5934], ["N", 0.6647, 0.1607, 0.5943], ["N", 0.8324, 0.4957, 0.5922], ["N", 0.9956, 0.8317, 0.5917], ["N", 0.0009, 0.3355, 0.5923], ["Ga", 0.1648, 0.6666, 0.5496], ["Ga", 0.3325, 0.9993, 0.5502], ["Ga", 0.166, 0.1668, 0.5508], ["Ga", 0.3345, 0.5001, 0.5494], ["Ga", 0.5016, 0.835, 0.5498], ["Ga", 0.4998, 0.3335, 0.5503], ["Ga", 0.6657, 0.6671, 0.5504], ["Ga", 0.832, 0.9998, 0.5509], ["Ga", 0.6668, 0.1654, 0.551], ["Ga", 0.8337, 0.4991, 0.55], ["Ga", 0.9999, 0.8334, 0.5498], ["Ga", 0.9999, 0.3336, 0.5503], ["N", 0.0, 0.5, 0.5366], ["N", 0.1667, 0.8333, 0.5366], ["N", 0.0, 0.0, 0.5366], ["N", 0.1667, 0.3333, 0.5366], ["N", 0.3333, 0.6667, 0.5366], ["N", 0.3333, 0.1667, 0.5366], ["N", 0.5, 0.5, 0.5366], ["N", 0.6667, 0.8333, 0.5366], ["N", 0.5, 0.0, 0.5366], ["N", 0.6667, 0.3333, 0.5366], ["N", 0.8333, 0.6667, 0.5366], ["N", 0.8333, 0.1667, 0.5366], ["Ga", 0.0, 0.5, 0.4943], ["Ga", 0.1667, 0.8333, 0.4943], ["Ga", 0.0, 0.0, 0.4943], ["Ga", 0.1667, 0.3333, 0.4943], ["Ga", 0.3333, 0.6667, 0.4943], ["Ga", 0.3333, 0.1667, 0.4943], ["Ga", 0.5, 0.5, 0.4943], ["Ga", 0.6667, 0.8333, 0.4943], ["Ga", 0.5, 0.0, 0.4943], ["Ga", 0.6667, 0.3333, 0.4943], ["Ga", 0.8333, 0.6667, 0.4943], ["Ga", 0.8333, 0.1667, 0.4943], ["N", 0.1667, 0.6667, 0.4805], ["N", 0.3333, 1.0, 0.4805], ["N", 0.1667, 0.1667, 0.4805], ["N", 0.3333, 0.5, 0.4805], ["N", 0.5, 0.8333, 0.4805], ["N", 0.5, 0.3333, 0.4805], ["N", 0.6667, 0.6667, 0.4805], ["N", 0.8333, 1.0, 0.4805], ["N", 0.6667, 0.1667, 0.4805], ["N", 0.8333, 0.5, 0.4805], ["N", 0.0, 0.8333, 0.4805], ["N", 1.0, 0.3333, 0.4805], ["Ga", 0.1667, 0.6667, 0.4382], ["Ga", 0.3333, 1.0, 0.4382], ["Ga", 0.1667, 0.1667, 0.4382], ["Ga", 0.3333, 0.5, 0.4382], ["Ga", 0.5, 0.8333, 0.4382], ["Ga", 0.5, 0.3333, 0.4382], ["Ga", 0.6667, 0.6667, 0.4382], ["Ga", 0.8333, 1.0, 0.4382], ["Ga", 0.6667, 0.1667, 0.4382], ["Ga", 0.8333, 0.5, 0.4382], ["Ga", 0.0, 0.8333, 0.4382], ["Ga", 1.0, 0.3333, 0.4382], ["N", 0.0, 0.5, 0.4243], ["N", 0.1667, 0.8333, 0.4243], ["N", 0.0, 0.0, 0.4243], ["N", 0.1667, 0.3333, 0.4243], ["N", 0.3333, 0.6667, 0.4243], ["N", 0.3333, 0.1667, 0.4243], ["N", 0.5, 0.5, 0.4243], ["N", 0.6667, 0.8333, 0.4243], ["N", 0.5, 0.0, 0.4243], ["N", 0.6667, 0.3333, 0.4243], ["N", 0.8333, 0.6667, 0.4243], ["N", 0.8333, 0.1667, 0.4243], ["Ga", 0.0, 0.5, 0.382], ["Ga", 0.1667, 0.8333, 0.382], ["Ga", 0.0, 0.0, 0.382], ["Ga", 0.1667, 0.3333, 0.382], ["Ga", 0.3333, 0.6667, 0.382], ["Ga", 0.3333, 0.1667, 0.382], ["Ga", 0.5, 0.5, 0.382], ["Ga", 0.6667, 0.8333, 0.382], ["Ga", 0.5, 0.0, 0.382], ["Ga", 0.6667, 0.3333, 0.382], ["Ga", 0.8333, 0.6667, 0.382], ["Ga", 0.8333, 0.1667, 0.382], ["N", 0.1667, 0.6667, 0.3682], ["N", 0.3333, 1.0, 0.3682], ["N", 0.1667, 0.1667, 0.3682], ["N", 0.3333, 0.5, 0.3682], ["N", 0.5, 0.8333, 0.3682], ["N", 0.5, 0.3333, 0.3682], ["N", 0.6667, 0.6667, 0.3682], ["N", 0.8333, 1.0, 0.3682], ["N", 0.6667, 0.1667, 0.3682], ["N", 0.8333, 0.5, 0.3682], ["N", 0.0, 0.8333, 0.3682], ["N", 1.0, 0.3333, 0.3682], ["H", 0.3333, 1.0, 0.3461], ["H", 0.1667, 0.1667, 0.3461], ["H", 0.3333, 0.5, 0.3461], ["H", 0.5, 0.8333, 0.3461], ["H", 0.6667, 0.6667, 0.3461], ["H", 0.6667, 0.1667, 0.3461], ["H", 0.8333, 0.5, 0.3461], ["H", 0.0, 0.8333, 0.3461], ["H", 1.0, 0.3333, 0.3461], ["Ga", 0.0036, 0.509, 0.9988], ["Ga", 0.1714, 0.8389, 0.0026], ["Ga", 0.0025, 0.0027, 0.0007], ["Ga", 0.1704, 0.3354, 0.9974], ["Ga", 0.3388, 0.6679, 0.9989], ["Ga", 0.3347, 0.165, 0.0004], ["Ga", 0.5056, 0.4988, 0.0006], ["Ga", 0.6739, 0.8297, 0.0021], ["Ga", 0.5062, 0.9987, 0.0013], ["Ga", 0.6705, 0.3323, 0.9992], ["Ga", 0.8367, 0.6733, 0.0061], ["Ga", 0.835, 0.1666, 0.9975], ["N", 0.1719, 0.6692, 0.013], ["N", 0.3406, 0.0013, 0.0145], ["N", 0.1692, 0.1703, 0.014], ["N", 0.3363, 0.4998, 0.0122], ["N", 0.5048, 0.8307, 0.0145], ["N", 0.5035, 0.3304, 0.0135], ["N", 0.6654, 0.6635, 0.0167], ["N", 0.836, 0.0017, 0.0137], ["N", 0.672, 0.1676, 0.0136], ["N", 0.8353, 0.5015, 0.0139], ["N", 0.007, 0.8409, 0.0164], ["N", 0.0021, 0.3388, 0.0113], ["Ga", 0.1674, 0.6664, 0.056], ["Ga", 0.3348, 0.0008, 0.0566], ["Ga", 0.1671, 0.1677, 0.0559], ["Ga", 0.3333, 0.4996, 0.0553], ["Ga", 0.5002, 0.8326, 0.0564], ["Ga", 0.5007, 0.3328, 0.0559], ["Ga", 0.6653, 0.6661, 0.0578], ["Ga", 0.8339, 0.0008, 0.0561], ["Ga", 0.668, 0.1669, 0.0559], ["Ga", 0.8335, 0.4987, 0.0564], ["Ga", 0.0017, 0.8357, 0.0577], ["Ga", 0.0004, 0.3338, 0.0548], ["N", 0.0, 0.5, 0.07], ["N", 0.1667, 0.8333, 0.07], ["N", 0.0, 0.0, 0.07], ["N", 0.1667, 0.3333, 0.07], ["N", 0.3333, 0.6667, 0.07], ["N", 0.3333, 0.1667, 0.07], ["N", 0.5, 0.5, 0.07], ["N", 0.6667, 0.8333, 0.07], ["N", 0.5, 0.0, 0.07], ["N", 0.6667, 0.3333, 0.07], ["N", 0.8333, 0.6667, 0.07], ["N", 0.8333, 0.1667, 0.07], ["Ga", 0.0, 0.5, 0.1123], ["Ga", 0.1667, 0.8333, 0.1123], ["Ga", 0.0, 0.0, 0.1123], ["Ga", 0.1667, 0.3333, 0.1123], ["Ga", 0.3333, 0.6667, 0.1123], ["Ga", 0.3333, 0.1667, 0.1123], ["Ga", 0.5, 0.5, 0.1123], ["Ga", 0.6667, 0.8333, 0.1123], ["Ga", 0.5, 0.0, 0.1123], ["Ga", 0.6667, 0.3333, 0.1123], ["Ga", 0.8333, 0.6667, 0.1123], ["Ga", 0.8333, 0.1667, 0.1123], ["N", 0.1667, 0.6667, 0.1261], ["N", 0.3333, 1.0, 0.1261], ["N", 0.1667, 0.1667, 0.1261], ["N", 0.3333, 0.5, 0.1261], ["N", 0.5, 0.8333, 0.1261], ["N", 0.5, 0.3333, 0.1261], ["N", 0.6667, 0.6667, 0.1261], ["N", 0.8333, 1.0, 0.1261], ["N", 0.6667, 0.1667, 0.1261], ["N", 0.8333, 0.5, 0.1261], ["N", 0.0, 0.8333, 0.1261], ["N", 1.0, 0.3333, 0.1261], ["Ga", 0.1667, 0.6667, 0.1685], ["Ga", 0.3333, 1.0, 0.1685], ["Ga", 0.1667, 0.1667, 0.1685], ["Ga", 0.3333, 0.5, 0.1685], ["Ga", 0.5, 0.8333, 0.1685], ["Ga", 0.5, 0.3333, 0.1685], ["Ga", 0.6667, 0.6667, 0.1685], ["Ga", 0.8333, 1.0, 0.1685], ["Ga", 0.6667, 0.1667, 0.1685], ["Ga", 0.8333, 0.5, 0.1685], ["Ga", 0.0, 0.8333, 0.1685], ["Ga", 1.0, 0.3333, 0.1685], ["N", 0.0, 0.5, 0.1823], ["N", 0.1667, 0.8333, 0.1823], ["N", 0.0, 0.0, 0.1823], ["N", 0.1667, 0.3333, 0.1823], ["N", 0.3333, 0.6667, 0.1823], ["N", 0.3333, 0.1667, 0.1823], ["N", 0.5, 0.5, 0.1823], ["N", 0.6667, 0.8333, 0.1823], ["N", 0.5, 0.0, 0.1823], ["N", 0.6667, 0.3333, 0.1823], ["N", 0.8333, 0.6667, 0.1823], ["N", 0.8333, 0.1667, 0.1823], ["Ga", 0.0, 0.5, 0.2246], ["Ga", 0.1667, 0.8333, 0.2246], ["Ga", 0.0, 0.0, 0.2246], ["Ga", 0.1667, 0.3333, 0.2246], ["Ga", 0.3333, 0.6667, 0.2246], ["Ga", 0.3333, 0.1667, 0.2246], ["Ga", 0.5, 0.5, 0.2246], ["Ga", 0.6667, 0.8333, 0.2246], ["Ga", 0.5, 0.0, 0.2246], ["Ga", 0.6667, 0.3333, 0.2246], ["Ga", 0.8333, 0.6667, 0.2246], ["Ga", 0.8333, 0.1667, 0.2246], ["N", 0.1667, 0.6667, 0.2384], ["N", 0.3333, 1.0, 0.2384], ["N", 0.1667, 0.1667, 0.2384], ["N", 0.3333, 0.5, 0.2384], ["N", 0.5, 0.8333, 0.2384], ["N", 0.5, 0.3333, 0.2384], ["N", 0.6667, 0.6667, 0.2384], ["N", 0.8333, 1.0, 0.2384], ["N", 0.6667, 0.1667, 0.2384], ["N", 0.8333, 0.5, 0.2384], ["N", 0.0, 0.8333, 0.2384], ["N", 1.0, 0.3333, 0.2384], ["H", 0.3333, 1.0, 0.2605], ["H", 0.1667, 0.1667, 0.2605], ["H", 0.3333, 0.5, 0.2605], ["H", 0.5, 0.8333, 0.2605], ["H", 0.6667, 0.6667, 0.2605], ["H", 0.6667, 0.1667, 0.2605], ["H", 0.8333, 0.5, 0.2605], ["H", 0.0, 0.8333, 0.2605], ["H", 1.0, 0.3333, 0.2605], ["O", 0.3281, 0.701, 0.6397], ["La", 0.8363, 0.0069, 0.6813], ["O", 0.5153, 0.3835, 0.8336], ["O", 0.9884, 0.1634, 0.9062], ["O", 0.0899, 0.1266, 0.6957], ["O", 0.2672, 0.1489, 0.8025], ["O", 0.4487, 0.0916, 0.843], ["O", 0.8916, 0.0451, 0.7349], ["O", 0.7425, 0.2241, 0.8462], ["O", 0.8848, 0.1959, 0.6474], ["O", 0.3566, 0.9803, 0.7582], ["O", 0.9645, 0.6914, 0.8659], ["O", 0.5593, 0.8719, 0.913], ["Al", 0.1572, 0.0118, 0.9442], ["La", 0.5067, 0.7589, 0.7883], ["La", 0.2853, 0.8082, 0.9233], ["O", 0.6275, 0.1814, 0.7373], ["O", 0.6245, 0.8196, 0.6477], ["Al", 0.2897, 0.9807, 0.6609], ["O", 0.3251, 0.1423, 0.6458], ["O", 0.3154, 0.1432, 0.9614], ["La", 0.3964, 0.3343, 0.9248], ["O", 0.3632, 0.6963, 0.9588], ["O", 0.583, 0.2237, 0.7932], ["Al", 0.9549, 0.8084, 0.6606], ["La", 0.8619, 0.099, 0.8299], ["Al", 0.4888, 0.1538, 0.7606], ["La", 0.0881, 0.4185, 0.886], ["O", 0.5225, 0.4913, 0.6467], ["O", 0.8092, 0.5781, 0.9273], ["O", 0.1151, 0.9844, 0.7488], ["Al", 0.5343, 0.8282, 0.9501], ["Al", 0.0626, 0.8527, 0.8824], ["O", 0.1385, 0.7397, 0.7243], ["Al", 0.6002, 0.13, 0.8221], ["O", 0.9835, 0.459, 0.7461], ["O", 0.3955, 0.6661, 0.8314], ["La", 0.5938, 0.1697, 0.6892], ["O", 0.2282, 0.6189, 0.7824], ["Al", 0.9599, 0.351, 0.6692], ["O", 0.374, 0.6776, 0.6879], ["La", 0.8433, 0.2202, 0.7517], ["O", 0.1625, 0.3254, 0.9573], ["Al", 0.6903, 0.6378, 0.9454], ["O", 0.962, 0.9744, 0.7979], ["O", 0.8806, 0.7923, 0.6953], ["La", 0.608, 0.4638, 0.7888], ["Al", 0.3487, 0.3653, 0.7492], ["O", 0.1452, 0.8499, 0.9629], ["La", 0.8638, 0.7762, 0.8315], ["O", 0.1184, 0.4377, 0.6904], ["Al", 0.3824, 0.0943, 0.8804], ["La", 0.8362, 0.8199, 0.7558], ["O", 0.9593, 0.2827, 0.7959], ["La", 0.9882, 0.5608, 0.7911], ["O", 0.8034, 0.5384, 0.8196], ["O", 0.6155, 0.7573, 0.7401], ["O", 0.2629, 0.6666, 0.8859], ["O", 0.6327, 0.0014, 0.8064], ["Al", 0.0753, 0.1132, 0.7334], ["O", 0.8504, 0.1564, 0.9574], ["O", 0.3067, 0.4348, 0.8938], ["O", 0.4391, 0.9681, 0.6475], ["La", 0.2252, 0.577, 0.7327], ["Al", 0.8389, 0.4452, 0.9385], ["O", 0.6048, 0.9659, 0.6882], ["Al", 0.6748, 0.4862, 0.657], ["O", 0.6724, 0.3356, 0.6451], ["O", 0.8455, 0.7259, 0.9681], ["O", 0.2174, 0.402, 0.6435], ["O", 0.0344, 0.505, 0.6467], ["O", 0.3095, 0.0115, 0.6979], ["Al", 0.1259, 0.1479, 0.8795], ["O", 0.0354, 0.8441, 0.9197], ["O", 0.1952, 0.1187, 0.9132], ["La", 0.2861, 0.2942, 0.6769], ["O", 0.5294, 0.9783, 0.9624], ["Al", 0.2306, 0.9212, 0.7312], ["O", 0.1651, 0.274, 0.7508], ["O", 0.015, 0.0271, 0.9597], ["O", 0.4474, 0.2833, 0.7499], ["O", 0.6656, 0.7979, 0.9616], ["La", 0.8056, 0.9051, 0.9051], ["Al", 0.1311, 0.9895, 0.7903], ["La", 0.8978, 0.5629, 0.7138], ["O", 0.7002, 0.3218, 0.9596], ["O", 0.6681, 0.4823, 0.6943], ["Al", 0.0116, 0.1787, 0.9446], ["O", 0.6872, 0.7142, 0.7966], ["Al", 0.4771, 0.8313, 0.6636], ["O", 0.128, 0.8413, 0.6479], ["La", 0.6453, 0.1408, 0.9235], ["O", 0.3814, 0.454, 0.7156], ["O", 0.0042, 0.966, 0.8698], ["La", 0.2, 0.408, 0.81], ["La", 0.2317, 0.7498, 0.8399], ["O", 0.8564, 0.367, 0.9073], ["O", 0.9493, 0.9485, 0.6443], ["O", 0.4014, 0.4905, 0.7771], ["La", 0.5782, 0.6478, 0.698], ["O", 0.087, 0.5125, 0.838], ["O", 0.2892, 0.1755, 0.8644], ["La", 0.4765, 0.6584, 0.8776], ["O", 0.8293, 0.6442, 0.6444], ["O", 0.6462, 0.6664, 0.9103], ["Al", 0.9702, 0.7125, 0.9473], ["O", 0.5425, 0.4991, 0.9616], ["La", 0.7369, 0.4244, 0.8655], ["Al", 0.223, 0.5541, 0.6615], ["O", 0.0863, 0.248, 0.8528], ["O", 0.995, 0.5617, 0.9582], ["O", 0.5409, 0.2703, 0.8937], ["O", 0.8282, 0.6, 0.757], ["O", 0.0895, 0.8195, 0.8039], ["O", 0.414, 0.0298, 0.9133], ["Al", 0.3816, 0.208, 0.8316], ["O", 0.7249, 0.8605, 0.8601], ["O", 0.8351, 0.3057, 0.6963], ["O", 0.2361, 0.9074, 0.8756]]}, "structure_after_r2scan": {"lattice_angstrom": [[9.567, 5.524, 0.0], [-9.567, 5.524, 0.0], [0.0, 0.0, 46.254]], "sites_fractional": [["Ga", 0.9994, 0.5001, 0.6067], ["Ga", 0.1568, 0.8279, 0.6063], ["Ga", 0.9922, 0.9962, 0.6063], ["Ga", 0.1701, 0.343, 0.6058], ["Ga", 0.3319, 0.6706, 0.6019], ["Ga", 0.3303, 0.1648, 0.6062], ["Ga", 0.4984, 0.4999, 0.6071], ["Ga", 0.6602, 0.8306, 0.6083], ["Ga", 0.4901, 0.995, 0.6069], ["Ga", 0.6634, 0.3275, 0.6057], ["Ga", 0.8294, 0.6622, 0.6039], ["Ga", 0.8385, 0.1695, 0.6079], ["N", 0.1595, 0.6665, 0.5913], ["N", 0.3253, 0.9955, 0.5926], ["N", 0.1623, 0.1676, 0.5942], ["N", 0.338, 0.5047, 0.5911], ["N", 0.5009, 0.838, 0.5915], ["N", 0.4966, 0.3308, 0.5925], ["N", 0.6644, 0.6672, 0.5928], ["N", 0.8273, 0.9988, 0.5933], ["N", 0.6639, 0.1602, 0.5943], ["N", 0.8313, 0.4956, 0.5921], ["N", 0.9952, 0.8311, 0.5918], ["N", 0.0004, 0.3352, 0.5922], ["Ga", 0.1647, 0.6666, 0.5498], ["Ga", 0.3324, 0.9991, 0.5504], ["Ga", 0.1659, 0.1669, 0.5511], ["Ga", 0.3346, 0.5002, 0.5497], ["Ga", 0.5016, 0.8351, 0.55], ["Ga", 0.4996, 0.3334, 0.5505], ["Ga", 0.6657, 0.6671, 0.5507], ["Ga", 0.8318, 0.9997, 0.5511], ["Ga", 0.6665, 0.1652, 0.5512], ["Ga", 0.8336, 0.4992, 0.5502], ["Ga", 0.9998, 0.8333, 0.55], ["Ga", 0.9999, 0.3336, 0.5504], ["N", 0.0, 0.5, 0.5366], ["N", 0.1667, 0.8333, 0.5366], ["N", 0.0, 0.0, 0.5366], ["N", 0.1667, 0.3333, 0.5366], ["N", 0.3333, 0.6667, 0.5366], ["N", 0.3333, 0.1667, 0.5366], ["N", 0.5, 0.5, 0.5366], ["N", 0.6667, 0.8333, 0.5366], ["N", 0.5, 0.0, 0.5366], ["N", 0.6667, 0.3333, 0.5366], ["N", 0.8333, 0.6667, 0.5366], ["N", 0.8333, 0.1667, 0.5366], ["Ga", 0.0, 0.5, 0.4943], ["Ga", 0.1667, 0.8333, 0.4943], ["Ga", 0.0, 0.0, 0.4943], ["Ga", 0.1667, 0.3333, 0.4943], ["Ga", 0.3333, 0.6667, 0.4943], ["Ga", 0.3333, 0.1667, 0.4943], ["Ga", 0.5, 0.5, 0.4943], ["Ga", 0.6667, 0.8333, 0.4943], ["Ga", 0.5, 0.0, 0.4943], ["Ga", 0.6667, 0.3333, 0.4943], ["Ga", 0.8333, 0.6667, 0.4943], ["Ga", 0.8333, 0.1667, 0.4943], ["N", 0.1667, 0.6667, 0.4805], ["N", 0.3333, 1.0, 0.4805], ["N", 0.1667, 0.1667, 0.4805], ["N", 0.3333, 0.5, 0.4805], ["N", 0.5, 0.8333, 0.4805], ["N", 0.5, 0.3333, 0.4805], ["N", 0.6667, 0.6667, 0.4805], ["N", 0.8333, 1.0, 0.4805], ["N", 0.6667, 0.1667, 0.4805], ["N", 0.8333, 0.5, 0.4805], ["N", 0.0, 0.8333, 0.4805], ["N", 1.0, 0.3333, 0.4805], ["Ga", 0.1667, 0.6667, 0.4382], ["Ga", 0.3333, 1.0, 0.4382], ["Ga", 0.1667, 0.1667, 0.4382], ["Ga", 0.3333, 0.5, 0.4382], ["Ga", 0.5, 0.8333, 0.4382], ["Ga", 0.5, 0.3333, 0.4382], ["Ga", 0.6667, 0.6667, 0.4382], ["Ga", 0.8333, 1.0, 0.4382], ["Ga", 0.6667, 0.1667, 0.4382], ["Ga", 0.8333, 0.5, 0.4382], ["Ga", 0.0, 0.8333, 0.4382], ["Ga", 1.0, 0.3333, 0.4382], ["N", 0.0, 0.5, 0.4243], ["N", 0.1667, 0.8333, 0.4243], ["N", 0.0, 0.0, 0.4243], ["N", 0.1667, 0.3333, 0.4243], ["N", 0.3333, 0.6667, 0.4243], ["N", 0.3333, 0.1667, 0.4243], ["N", 0.5, 0.5, 0.4243], ["N", 0.6667, 0.8333, 0.4243], ["N", 0.5, 0.0, 0.4243], ["N", 0.6667, 0.3333, 0.4243], ["N", 0.8333, 0.6667, 0.4243], ["N", 0.8333, 0.1667, 0.4243], ["Ga", 0.0, 0.5, 0.382], ["Ga", 0.1667, 0.8333, 0.382], ["Ga", 0.0, 0.0, 0.382], ["Ga", 0.1667, 0.3333, 0.382], ["Ga", 0.3333, 0.6667, 0.382], ["Ga", 0.3333, 0.1667, 0.382], ["Ga", 0.5, 0.5, 0.382], ["Ga", 0.6667, 0.8333, 0.382], ["Ga", 0.5, 0.0, 0.382], ["Ga", 0.6667, 0.3333, 0.382], ["Ga", 0.8333, 0.6667, 0.382], ["Ga", 0.8333, 0.1667, 0.382], ["N", 0.1667, 0.6667, 0.3682], ["N", 0.3333, 1.0, 0.3682], ["N", 0.1667, 0.1667, 0.3682], ["N", 0.3333, 0.5, 0.3682], ["N", 0.5, 0.8333, 0.3682], ["N", 0.5, 0.3333, 0.3682], ["N", 0.6667, 0.6667, 0.3682], ["N", 0.8333, 1.0, 0.3682], ["N", 0.6667, 0.1667, 0.3682], ["N", 0.8333, 0.5, 0.3682], ["N", 0.0, 0.8333, 0.3682], ["N", 1.0, 0.3333, 0.3682], ["H", 0.3333, 1.0, 0.3461], ["H", 0.1667, 0.1667, 0.3461], ["H", 0.3333, 0.5, 0.3461], ["H", 0.5, 0.8333, 0.3461], ["H", 0.6667, 0.6667, 0.3461], ["H", 0.6667, 0.1667, 0.3461], ["H", 0.8333, 0.5, 0.3461], ["H", 0.0, 0.8333, 0.3461], ["H", 1.0, 0.3333, 0.3461], ["Ga", 0.0031, 0.5088, 0.9987], ["Ga", 0.1713, 0.8387, 0.0024], ["Ga", 0.0022, 0.0025, 0.0006], ["Ga", 0.1696, 0.3349, 0.9976], ["Ga", 0.3387, 0.668, 0.9989], ["Ga", 0.3341, 0.1651, 0.0003], ["Ga", 0.5054, 0.4985, 0.0007], ["Ga", 0.6735, 0.8299, 0.0019], ["Ga", 0.5064, 0.999, 0.0012], ["Ga", 0.6702, 0.3323, 0.9991], ["Ga", 0.8363, 0.6732, 0.0061], ["Ga", 0.8348, 0.1669, 0.9976], ["N", 0.1716, 0.6692, 0.0131], ["N", 0.3405, 0.0011, 0.0145], ["N", 0.1687, 0.1699, 0.0142], ["N", 0.3362, 0.4998, 0.0124], ["N", 0.5048, 0.8308, 0.0147], ["N", 0.5032, 0.3301, 0.0137], ["N", 0.6654, 0.6639, 0.0168], ["N", 0.8358, 0.0017, 0.0137], ["N", 0.672, 0.1679, 0.0137], ["N", 0.8352, 0.5016, 0.014], ["N", 0.007, 0.8409, 0.0163], ["N", 0.002, 0.3391, 0.0116], ["Ga", 0.1674, 0.6664, 0.0558], ["Ga", 0.3348, 0.0008, 0.0564], ["Ga", 0.167, 0.1676, 0.0559], ["Ga", 0.3332, 0.4996, 0.0552], ["Ga", 0.5002, 0.8327, 0.0563], ["Ga", 0.5006, 0.3326, 0.0558], ["Ga", 0.6652, 0.6662, 0.0577], ["Ga", 0.8339, 0.0008, 0.0559], ["Ga", 0.6679, 0.167, 0.0557], ["Ga", 0.8334, 0.4987, 0.0563], ["Ga", 0.0017, 0.8358, 0.0575], ["Ga", 0.0003, 0.334, 0.0547], ["N", 0.0, 0.5, 0.07], ["N", 0.1667, 0.8333, 0.07], ["N", 0.0, 0.0, 0.07], ["N", 0.1667, 0.3333, 0.07], ["N", 0.3333, 0.6667, 0.07], ["N", 0.3333, 0.1667, 0.07], ["N", 0.5, 0.5, 0.07], ["N", 0.6667, 0.8333, 0.07], ["N", 0.5, 0.0, 0.07], ["N", 0.6667, 0.3333, 0.07], ["N", 0.8333, 0.6667, 0.07], ["N", 0.8333, 0.1667, 0.07], ["Ga", 0.0, 0.5, 0.1123], ["Ga", 0.1667, 0.8333, 0.1123], ["Ga", 0.0, 0.0, 0.1123], ["Ga", 0.1667, 0.3333, 0.1123], ["Ga", 0.3333, 0.6667, 0.1123], ["Ga", 0.3333, 0.1667, 0.1123], ["Ga", 0.5, 0.5, 0.1123], ["Ga", 0.6667, 0.8333, 0.1123], ["Ga", 0.5, 0.0, 0.1123], ["Ga", 0.6667, 0.3333, 0.1123], ["Ga", 0.8333, 0.6667, 0.1123], ["Ga", 0.8333, 0.1667, 0.1123], ["N", 0.1667, 0.6667, 0.1261], ["N", 0.3333, 1.0, 0.1261], ["N", 0.1667, 0.1667, 0.1261], ["N", 0.3333, 0.5, 0.1261], ["N", 0.5, 0.8333, 0.1261], ["N", 0.5, 0.3333, 0.1261], ["N", 0.6667, 0.6667, 0.1261], ["N", 0.8333, 1.0, 0.1261], ["N", 0.6667, 0.1667, 0.1261], ["N", 0.8333, 0.5, 0.1261], ["N", 0.0, 0.8333, 0.1261], ["N", 1.0, 0.3333, 0.1261], ["Ga", 0.1667, 0.6667, 0.1685], ["Ga", 0.3333, 1.0, 0.1685], ["Ga", 0.1667, 0.1667, 0.1685], ["Ga", 0.3333, 0.5, 0.1685], ["Ga", 0.5, 0.8333, 0.1685], ["Ga", 0.5, 0.3333, 0.1685], ["Ga", 0.6667, 0.6667, 0.1685], ["Ga", 0.8333, 1.0, 0.1685], ["Ga", 0.6667, 0.1667, 0.1685], ["Ga", 0.8333, 0.5, 0.1685], ["Ga", 0.0, 0.8333, 0.1685], ["Ga", 1.0, 0.3333, 0.1685], ["N", 0.0, 0.5, 0.1823], ["N", 0.1667, 0.8333, 0.1823], ["N", 0.0, 0.0, 0.1823], ["N", 0.1667, 0.3333, 0.1823], ["N", 0.3333, 0.6667, 0.1823], ["N", 0.3333, 0.1667, 0.1823], ["N", 0.5, 0.5, 0.1823], ["N", 0.6667, 0.8333, 0.1823], ["N", 0.5, 0.0, 0.1823], ["N", 0.6667, 0.3333, 0.1823], ["N", 0.8333, 0.6667, 0.1823], ["N", 0.8333, 0.1667, 0.1823], ["Ga", 0.0, 0.5, 0.2246], ["Ga", 0.1667, 0.8333, 0.2246], ["Ga", 0.0, 0.0, 0.2246], ["Ga", 0.1667, 0.3333, 0.2246], ["Ga", 0.3333, 0.6667, 0.2246], ["Ga", 0.3333, 0.1667, 0.2246], ["Ga", 0.5, 0.5, 0.2246], ["Ga", 0.6667, 0.8333, 0.2246], ["Ga", 0.5, 0.0, 0.2246], ["Ga", 0.6667, 0.3333, 0.2246], ["Ga", 0.8333, 0.6667, 0.2246], ["Ga", 0.8333, 0.1667, 0.2246], ["N", 0.1667, 0.6667, 0.2384], ["N", 0.3333, 1.0, 0.2384], ["N", 0.1667, 0.1667, 0.2384], ["N", 0.3333, 0.5, 0.2384], ["N", 0.5, 0.8333, 0.2384], ["N", 0.5, 0.3333, 0.2384], ["N", 0.6667, 0.6667, 0.2384], ["N", 0.8333, 1.0, 0.2384], ["N", 0.6667, 0.1667, 0.2384], ["N", 0.8333, 0.5, 0.2384], ["N", 0.0, 0.8333, 0.2384], ["N", 1.0, 0.3333, 0.2384], ["H", 0.3333, 1.0, 0.2605], ["H", 0.1667, 0.1667, 0.2605], ["H", 0.3333, 0.5, 0.2605], ["H", 0.5, 0.8333, 0.2605], ["H", 0.6667, 0.6667, 0.2605], ["H", 0.6667, 0.1667, 0.2605], ["H", 0.8333, 0.5, 0.2605], ["H", 0.0, 0.8333, 0.2605], ["H", 1.0, 0.3333, 0.2605], ["O", 0.3242, 0.7014, 0.6398], ["La", 0.8334, 0.0062, 0.6818], ["O", 0.5134, 0.3802, 0.8339], ["O", 0.9859, 0.1618, 0.9062], ["O", 0.0901, 0.1263, 0.696], ["O", 0.2636, 0.145, 0.8027], ["O", 0.4445, 0.0868, 0.8434], ["O", 0.8896, 0.0443, 0.7346], ["O", 0.7374, 0.2186, 0.8468], ["O", 0.8844, 0.1944, 0.6472], ["O", 0.3526, 0.9781, 0.7586], ["O", 0.9565, 0.6898, 0.8669], ["O", 0.5567, 0.8713, 0.913], ["Al", 0.1565, 0.0124, 0.944], ["La", 0.5032, 0.7558, 0.7883], ["La", 0.2829, 0.8059, 0.9232], ["O", 0.6232, 0.1789, 0.7378], ["O", 0.6217, 0.8191, 0.6475], ["Al", 0.2881, 0.9797, 0.6611], ["O", 0.3238, 0.1413, 0.646], ["O", 0.3136, 0.1434, 0.9615], ["La", 0.3952, 0.3359, 0.9246], ["O", 0.3626, 0.6958, 0.9591], ["O", 0.5776, 0.2198, 0.7938], ["Al", 0.9521, 0.8077, 0.661], ["La", 0.859, 0.0969, 0.8297], ["Al", 0.4847, 0.1514, 0.7611], ["La", 0.0837, 0.4172, 0.885], ["O", 0.5218, 0.4903, 0.6466], ["O", 0.8086, 0.5786, 0.9274], ["O", 0.1123, 0.9825, 0.7487], ["Al", 0.5335, 0.828, 0.9499], ["Al", 0.0588, 0.8516, 0.8826], ["O", 0.1356, 0.739, 0.7243], ["Al", 0.5957, 0.1255, 0.8225], ["O", 0.9822, 0.4571, 0.746], ["O", 0.3911, 0.6626, 0.8316], ["La", 0.5899, 0.1676, 0.6897], ["O", 0.2274, 0.62, 0.7824], ["Al", 0.9566, 0.3493, 0.6689], ["O", 0.372, 0.676, 0.6878], ["La", 0.8407, 0.2184, 0.7518], ["O", 0.1613, 0.3242, 0.9578], ["Al", 0.6886, 0.6369, 0.9454], ["O", 0.9593, 0.972, 0.7975], ["O", 0.8753, 0.7916, 0.6953], ["La", 0.6047, 0.4625, 0.7891], ["Al", 0.3449, 0.3626, 0.7495], ["O", 0.1441, 0.8496, 0.9629], ["La", 0.8614, 0.775, 0.8313], ["O", 0.1134, 0.4399, 0.6904], ["Al", 0.3791, 0.0929, 0.8806], ["La", 0.8328, 0.8172, 0.7556], ["O", 0.9539, 0.279, 0.796], ["La", 0.9862, 0.562, 0.7906], ["O", 0.8012, 0.5374, 0.8196], ["O", 0.6106, 0.753, 0.7399], ["O", 0.2577, 0.664, 0.8861], ["O", 0.6286, 0.9977, 0.8069], ["Al", 0.0728, 0.1117, 0.7336], ["O", 0.851, 0.1584, 0.9578], ["O", 0.3027, 0.4318, 0.8937], ["O", 0.4381, 0.9678, 0.6476], ["La", 0.2247, 0.5767, 0.7329], ["Al", 0.8374, 0.4449, 0.9384], ["O", 0.6015, 0.9624, 0.6886], ["Al", 0.673, 0.4844, 0.6572], ["O", 0.6718, 0.3347, 0.6452], ["O", 0.8439, 0.7255, 0.9682], ["O", 0.2153, 0.4022, 0.6437], ["O", 0.0298, 0.5028, 0.6464], ["O", 0.3085, 0.0101, 0.6981], ["Al", 0.1246, 0.1482, 0.8794], ["O", 0.0332, 0.8454, 0.92], ["O", 0.1942, 0.1196, 0.9132], ["La", 0.2842, 0.2938, 0.6772], ["O", 0.5311, 0.9786, 0.9626], ["Al", 0.2278, 0.9202, 0.7314], ["O", 0.1616, 0.2711, 0.7515], ["O", 0.0148, 0.0277, 0.9599], ["O", 0.4433, 0.2807, 0.7505], ["O", 0.6635, 0.7965, 0.9617], ["La", 0.8041, 0.9026, 0.9046], ["Al", 0.1281, 0.9873, 0.7901], ["La", 0.8957, 0.5593, 0.7139], ["O", 0.6996, 0.3217, 0.9597], ["O", 0.664, 0.4776, 0.6943], ["Al", 0.0105, 0.1787, 0.9445], ["O", 0.6846, 0.7127, 0.7964], ["Al", 0.4753, 0.8305, 0.6638], ["O", 0.1259, 0.8406, 0.6482], ["La", 0.6427, 0.1399, 0.923], ["O", 0.3771, 0.4511, 0.716], ["O", 0.0026, 0.966, 0.8697], ["La", 0.1957, 0.4067, 0.8096], ["La", 0.2296, 0.7496, 0.8399], ["O", 0.8557, 0.3667, 0.9073], ["O", 0.9469, 0.9468, 0.6443], ["O", 0.3973, 0.4882, 0.7772], ["La", 0.5752, 0.6453, 0.698], ["O", 0.0808, 0.5123, 0.838], ["O", 0.2867, 0.1735, 0.8642], ["La", 0.4725, 0.658, 0.8775], ["O", 0.8279, 0.643, 0.6447], ["O", 0.639, 0.6613, 0.9107], ["Al", 0.9686, 0.7128, 0.9472], ["O", 0.5429, 0.4975, 0.9621], ["La", 0.7353, 0.4222, 0.8649], ["Al", 0.2206, 0.5545, 0.6619], ["O", 0.0833, 0.2464, 0.8526], ["O", 0.9927, 0.5612, 0.9586], ["O", 0.5383, 0.2686, 0.8939], ["O", 0.8248, 0.598, 0.7566], ["O", 0.0871, 0.8184, 0.8042], ["O", 0.4111, 0.0284, 0.9135], ["Al", 0.379, 0.205, 0.8315], ["O", 0.7199, 0.8539, 0.8605], ["O", 0.8318, 0.2984, 0.6962], ["O", 0.2322, 0.9056, 0.876]]}, "definitions": "The barrier for holes is the channel's valence edge less the insulator's, and that for electrons is the insulator's conduction edge less the channel's. By our own rule, the glass's valence edge passes over one filled level for every 20 anions, which in oxides usually puts it 0.2 to 0.7 eV under the highest, and with nitrogen can put it further. Its conduction edge passes over up to as many empty levels that are spread over fewer than ten atoms.", "run_times": ["r²SCAN and HSE06 on the channel's crystal (4 atoms): 11 s on 16 vCPUs (Intel Xeon).", "melt, quench and vibrations of the glass with PET-MAD, 6 runs (105 atoms): 854 to 948 s each on 4 vCPUs (Intel Xeon).", "r²SCAN relaxation of the glass in the DFT code, 6 runs (105 atoms): 147 to 746 s each on 16 vCPUs (AMD EPYC, Intel Xeon).", "levels of the glass in the DFT code, once with HSE06 and twice with dielectric-dependent PBE0, 6 runs (105 atoms): 318 to 396 s each on 16 vCPUs (AMD EPYC, Intel Xeon).", "melt and quench of the insulator on the channel with PET-MAD, 10 runs (287 atoms): 740 to 1,982 s each on 16 vCPUs (AMD EPYC, Intel Xeon).", "r²SCAN relaxation of the stack in the DFT code, 10 runs (377 atoms): 359 to 1,280 s each on 16 vCPUs (AMD EPYC, Intel Xeon)."]}